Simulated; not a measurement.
{"formula": "CuBSe2", "space_group": "Pna2_1", "property": "point defect", "of": {"defect": "interstitial H"}, "method": {"name": "HSE06 supercell at one k-point, with the atoms held where r²SCAN left them after a search in PBEsol, and corrected for its size", "program": "VASP 6.6.1, with our DFT code for the band gap and the permittivities, and pydefect 0.10.1 for the correction", "known_error": "Hydrogen's levels were 0.09 eV from measured ones on average in eight semiconductors."}, "notes": ["Charges from +1 to −1 were calculated, in a supercell of 64 atoms whose images lie 11.3 Å apart. There, at one mean-value k-point, away from Γ, VASP relaxed 13 defect structures with PBEsol, and then, with r²SCAN, the best at each charge that the defect held. A relaxation stops, often at its first step in the second functional, once it is predicted to gain under 4 meV more in the first or 8 meV in the second, and that gain is counted. One that runs out of steps may have up to 50 meV left. The size correction (after Kumagai and Oba) uses a static permittivity of 9.3 to 9.8 by axis.", "Only its likeliest places were calculated, so a lower one may have been missed. Only the nearest neighbours are listed, so longer bonds may be left out.", "The remaining notes are on the crystal's structure and ground state.", "r²SCAN puts Cu's and Ag's filled d levels too high, so such a compound's gap is typically 0.6 to 1.1 eV too narrow, and can close."], "caution": "Some of these results are doubtful; see the notes after them.", "structure": {"cell": {"a": 6.137, "b": 7.381, "c": 5.986}, "sites": [["Cu", "4a", 0.0876, 0.1257, 0], ["B", "4a", 0.0647, 0.6266, 0.0084], ["Se", "4a", 0.0577, 0.6044, 0.6558], ["Se", "4a", 0.1072, 0.144, 0.607]], "relaxed_in": "r²SCAN", "starting_structure": "a calculated one from the Alexandria database"}, "values": {"host_band_gap_eV": 2.6, "stable_charges": [1, -1], "transition_levels": [{"charges": "+1/-1", "above_valence_band_eV": 0.43, "below_conduction_band_eV": 2.18}]}, "ground_state": {"method": "r²SCAN", "program": "our DFT code", "energy_above_hull_meV_per_atom": 44, "magnetic_order": "none"}, "notes_on_the_results": {"notes": ["VASP then ran HSE06 on three of the defect's structures and on the perfect cell, with the atoms held. Those are the states that were stable in r²SCAN or might become so, and the hybrid hasn't tested any other charge. The valence-band top is the perfect cell's highest level, moved by r²SCAN's step from its k-point to the true top, and the gap of 2.6 eV is HSE06's by our DFT code.", "As the Fermi level rises through the gap, the defect's charge goes from +1 to −1. (+1/−1) lies 0.43 eV above the valence-band top and 2.18 eV below the conduction-band bottom. It takes more than one electron at once (negative U), and there the charge 0 lies 0.36 eV higher by a hydrogen-like estimate.", "Counting from the valence-band top, the study from r²SCAN's energies, in the same gap, has (+1/−1) at 0.46 eV.", "At a charge of +1, it has 1 Se at 1.54 Å and 1 Cu at 1.83 Å. At a charge of −1, it has 1 B at 1.19 Å, and one B atom has moved 1.1 Å towards it.", "HSE06 often makes so wide a gap too narrow, by a few tenths of an eV or, in the widest, by over 2 eV, so levels may lie further from one edge or both than is given, and one just inside the true gap may be missed.", "Another form of this crystal is 2 meV per atom lower, so this one may be unstable to a distortion that this supercell can't hold."]}, "run_times": {"this_property": ["Our DFT code, r²SCAN single point (16 atoms, 36 k-points): 13 s on 4 vCPUs (AMD EPYC).", "Our DFT code, HSE06 single point with band energies (16 atoms, 32 k-points, bands at 4 k-points): 2.3 min on 16 vCPUs (AMD EPYC).", "Our DFT code, r²SCAN single point with band energies (16 atoms, 64 k-points, bands at 4 k-points): 21 s on 4 vCPUs (AMD EPYC).", "Our DFT code, r²SCAN DFPT Γ-point phonons, permittivity and Born charges with their ground state (16 atoms, 72 k-points, further k-points of its own for the field's response): 2.1 min on 16 vCPUs (AMD EPYC).", "pydefect, finite-size charge corrections, 15 runs: 2 to 3 s each on 4 vCPUs (AMD EPYC), summing to 31 s.", "Its runs, timed or not, include those on the perfect crystal, and the semilocal search for the defect's structures."]}}